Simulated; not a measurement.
{"material": "amorphous Ni₅₃Ir₂₉N₁₃Si₅", "nominal_atomic_percent": {"Ir": 29.0, "N": 13.0, "Ni": 53.0, "Si": 5.0}, "how_its_cells_were_made": "The learned potential PET-MAD-S 1.6 cooled 6 melts of about 100 atoms (starting temperature 3100 to 3300 K) at 67 to 72 K/ps, with its pressure corrected to DFT's, to 45% of their starting temperature, and then to 300 K in a few ps. VASP, in r²SCAN at one k-point, without spin, then relaxed each glass's atoms and volume at 0 K. Springs keep nitrogen atoms from pairing while a cell is hot, so a real melt might lose that nitrogen as gas. So fast a quench leaves more disorder than a real glass has, and the composition may really crystallise or unmix. A quench can leave far fewer Si–N bonds than a sputtered film has.", "cell": "Number 2 of 6. One cell's values scatter about the glass's.", "atoms_in_the_cell": {"Ir": 29, "N": 13, "Ni": 53, "Si": 5}, "structure": {"method": "A learned potential's quench, relaxed in r²SCAN by VASP.", "cubic_cell_side_angstrom": 10.542, "positions_angstrom": {"Ir": [[3.47, 8.98, 1.26], [2.27, 0.74, 4.96], [7.89, 4.4, 6.26], [1.28, 10.41, 10.43], [9.82, 3.55, 7.93], [1.58, 6.46, 5.84], [10.02, 8.35, 6.15], [4.24, 1.98, 2.58], [2.09, 0.52, 2.26], [0.03, 4.48, 4.7], [0.26, 2.0, 3.64], [0.02, 0.41, 6.58], [5.39, 9.24, 9.98], [8.41, 6.59, 1.74], [8.19, 3.17, 3.87], [1.97, 8.98, 6.27], [2.66, 4.99, 10.25], [9.53, 7.91, 10.26], [10.09, 10.28, 2.1], [3.04, 4.45, 6.74], [4.13, 10.06, 3.53], [6.56, 9.06, 4.48], [2.07, 3.02, 8.63], [6.63, 1.06, 9.98], [5.56, 6.11, 6.31], [4.37, 9.92, 6.06], [2.02, 8.1, 3.6], [6.61, 0.99, 3.52], [7.9, 6.97, 5.6]], "N": [[5.5, 1.8, 6.84], [0.12, 8.56, 3.0], [6.88, 9.7, 2.58], [5.21, 3.66, 2.16], [4.04, 3.58, 5.26], [6.26, 9.45, 6.48], [6.18, 5.83, 9.77], [3.52, 2.43, 9.82], [5.6, 6.43, 2.12], [0.78, 8.56, 9.7], [2.71, 10.52, 9.13], [6.84, 3.04, 10.19], [3.67, 6.37, 9.36]], "Ni": [[7.71, 9.53, 9.16], [6.1, 6.58, 3.94], [8.53, 1.23, 8.03], [7.48, 4.85, 0.01], [5.56, 0.05, 1.51], [0.82, 7.62, 8.1], [6.85, 2.69, 1.5], [9.85, 5.86, 6.74], [8.71, 2.7, 10.18], [8.79, 0.5, 4.64], [3.58, 9.17, 8.35], [2.43, 2.61, 0.76], [10.07, 9.66, 8.54], [0.13, 1.96, 1.05], [3.99, 6.9, 2.75], [1.14, 5.28, 8.19], [0.19, 1.53, 9.0], [8.04, 9.11, 1.3], [1.03, 4.08, 2.23], [4.86, 3.38, 0.18], [7.1, 3.32, 8.4], [5.69, 3.62, 4.07], [2.04, 6.33, 1.57], [5.47, 3.65, 6.62], [3.37, 6.88, 7.6], [9.45, 5.65, 9.22], [4.62, 1.7, 5.2], [3.8, 0.68, 10.46], [9.11, 0.35, 10.47], [4.85, 5.06, 8.67], [4.63, 2.19, 8.41], [6.13, 8.14, 7.71], [6.68, 4.94, 2.31], [5.94, 8.2, 1.89], [4.73, 6.59, 0.36], [3.97, 5.31, 4.55], [0.33, 9.81, 4.38], [7.11, 1.87, 5.94], [1.2, 2.62, 6.29], [0.9, 8.28, 1.29], [8.99, 8.26, 3.66], [2.45, 0.73, 7.53], [2.56, 3.19, 4.21], [3.94, 7.65, 5.18], [2.44, 7.63, 9.91], [3.52, 4.45, 2.17], [9.2, 4.05, 1.66], [7.02, 7.4, 10.08], [8.06, 9.79, 6.63], [8.61, 7.63, 8.0], [6.02, 0.24, 7.76], [0.32, 3.94, 10.27], [7.14, 5.8, 8.22]], "Si": [[8.68, 1.6, 2.15], [9.43, 2.41, 5.84], [8.69, 5.59, 3.84], [1.89, 5.63, 3.66], [10.47, 5.89, 0.87]]}}, "density": {"method": "The volume that VASP's r²SCAN gave after the learned potential's quench.", "known_error": "Against 31 measured amorphous metals it was 3% high on average, and its root-mean-square error in a change was 9%.", "g_per_cm3": 12.8}, "resistivity": {"method": "Calculated by the Kubo–Greenwood formula, in r²SCAN without spin, by our plane-wave PAW DFT code, at 500 eV on a shifted 3×3×3 mesh. The formula's delta function is broadened to a half-width of 0.1 eV at 1/e of its height. The conductivity is averaged over the axes. The structure is VASP's relaxed one, with no thermal motion, so the temperature enters only by the Fermi function. Spin–orbit coupling, localisation beyond the cell, and a real sample's impurities, voids and surfaces are left out.", "known_error": "It narrowly missed our bar on 93 measured amorphous metals with under 40% of Mn, Fe and Co. It was about 10% low on average, and the root-mean-square error of the logarithm was 26% (32% among films), against 53% for one constant. By a split made afterwards, the 71 that are based on transition metals give 21% against 28%, with 83% of clearly different pairs in the right order, where our bar is 85%. All ten that measure over 300 µΩ cm came out at 0.4 to 0.7 of that. Only one of the 93 held nitrogen, and none was a boride or phosphide of an early transition metal.", "at_300_k_microohm_cm": 126.0, "at_other_broadenings_microohm_cm": {"0.05 eV": 127.0, "0.2 eV": 123.0, "0.4 eV": 118.0}, "notes_on_the_results": {"cautions": ["Among the checked alloys that were calculated at 100 to 200 µΩ cm, one constant did as well as this method (22%), so a small difference from another such alloy may not be real."]}}, "density_of_states": {"method": "Our sums over the same levels, in r²SCAN without spin, by our plane-wave PAW DFT code, each broadened by exp(−x²/s²) with s = 0.15 eV, and counting both spins.", "known_error": "It wasn't checked against measurements. A measured Sommerfeld coefficient is larger than the bare one, by the electrons' coupling to vibrations and spins.", "at_the_fermi_level_per_ev_and_atom": 0.97}, "run_times": ["r²SCAN ground state and Kubo–Greenwood sums in our DFT code (100 atoms): 187 s on 16 vCPUs (AMD EPYC)."]}